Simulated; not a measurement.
{"formula": "Sc3IrO6", "space_group": "R-3", "property": "Bader charges", "method": {"name": "r²SCAN, with Bader's analysis of the density", "program": "our DFT code", "known_error": "In our tests on over 100 crystals, our DFT code's and VASP's mean charges of an element differed by 0.01 e in the median, and by about 0.3 e at most, in perchlorates, where our DFT code's match a calculation with all the electrons."}, "notes": ["A Bader charge is not an oxidation state: in a salt it's usually smaller, and in an alloy it also counts how the atoms share the space.", "Our own script averages the atoms' charges, and gives any maximum of the density on a bond between two like atoms of a non-metal or metalloid to those atoms.", "The values leave out spin–orbit coupling.", "The remaining notes are on the crystal's structure and ground state.", "In our tests on compounds of Rh, Ir, Pd, Pt or Au with oxygen or a halogen, the gap in r²SCAN was typically 30 to 50% narrower than HSE06's, which may itself be too wide.", "With spin–orbit coupling a gap in r²SCAN is usually too narrow, so it needn't be nearer the real one than the gap without."], "structure": {"cell": {"a": 8.851, "c": 10.367}, "sites": [["Sc", "18f", 0.0425, 0.2665, 0.2057], ["Ir", "3a", 0, 0, 0], ["Ir", "3b", 0, 0, 0.5], ["O", "18f", 0.0212, 0.2148, 0.4011], ["O", "18f", 0.0275, 0.1861, 0.8694]], "relaxed_in": "r²SCAN", "starting_structure": "a calculated one from the Alexandria database"}, "values": {"mean_charges_e": {"Sc": 2.09, "Ir": 1.39, "O": -1.28}, "mean_basin_volumes_Å3": {"Sc": 8.7, "Ir": 14.1, "O": 12.9}}, "ground_state": {"method": "r²SCAN", "program": "our DFT code", "energy_above_hull_meV_per_atom": 74, "magnetic_order": "none"}, "run_times": {"this_property": ["Our DFT code, r²SCAN single point with Bader charges (20 atoms, 196 k-points): 7 s on 16 vCPUs (AMD EPYC)."]}}